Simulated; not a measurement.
{"formula": "HfZr2Pd5", "space_group": "Pbam", "property": "plasma frequency and Fermi velocity", "method": {"name": "r²SCAN", "program": "The DFT code and BoltzTraP2 26.3.1", "known_error": "In our tests on 28 metals, its plasma frequencies missed the measured ones by 13% in the median and were mostly too high, most of all in the magnets Fe and FeSn, at 1.7 and 2.6 times the measured."}, "notes": ["BoltzTraP2 interpolated the bands from 895 irreducible k-points. The sums over the Fermi surface are at 300 K, without spin–orbit coupling. The plasma frequency is Drude's, unscreened. All electrons are taken to have one mean free path λ, which isn't calculated. Correlations that make electrons heavier are left out."], "structure": {"cell": {"a": 5.66, "b": 10.44, "c": 4.725}, "sites": [["Hf", "2a", 0, 0, 0], ["Zr", "4h", 0.1532, 0.35, 0.5], ["Pd", "2c", 0, 0.5, 0], ["Pd", "4g", 0.1965, 0.7432, 0], ["Pd", "4h", 0.1748, 0.0923, 0.5]], "relaxed_in": "r²SCAN", "starting_structure": "a calculated one from the Alexandria database"}, "values": {"plasma_frequency_eV": 3.05, "rms_fermi_velocity_1e5_m_per_s": 3.16, "resistivity_times_mean_free_path_1e-16_ohm_m2": 17.9, "lowest_plasma_frequency_eV": 2.75, "highest_plasma_frequency_eV": 3.2, "resistivity_times_mean_free_path_along_best_axis_1e-16_ohm_m2": 15.6, "resistivity_times_mean_free_path_along_worst_axis_1e-16_ohm_m2": 21.2}, "ground_state": {"method": "r²SCAN", "program": "dft", "energy_above_hull_meV_per_atom": 76, "magnetic_order": "none"}, "notes_on_the_results": {"notes": ["The plasma frequency is 3.20 eV along a, 3.17 along b and 2.75 along c, with a root mean square of 3.05. On their own k-mesh, these sums have 0.62 states per eV and atom at the Fermi level.", "The resistivity times λ is 15.6 × 10⁻¹⁶ Ω m² along a, 17.7 along b and 21.2 along c, with a harmonic mean of 17.9."]}, "run_times": {"this_property": ["r²SCAN single point with band energies, 8 runs (16 atoms, 168 k-points): from 19 s (bands at 56 k-points) to 63 s (bands at 447 k-points) on 16 vCPUs (Intel Xeon), summing to 6.3 min.", "BoltzTraP2, band interpolation and Boltzmann transport, 4 runs (16 atoms, 9 bands): from 4 s (56 irreducible k-points) to 11 s (895 irreducible k-points) on 4 vCPUs (AMD EPYC), summing to 23 s.", "Together these used 1.7 vCPU-hours."]}}